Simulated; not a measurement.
{"formula": "Ba2SnTe2S2", "space_group": "P2_1/m", "property": "lattice thermal conductivity", "of": {"temperature_K": 600}, "method": {"name": "the phonons' Boltzmann equation with three-phonon, four-phonon and isotope scattering, and wave-like tunnelling between branches, on forces from r²SCAN+rVV10", "program": "The DFT code, phono3py 4.13 and FourPhonon 1.3, with our own scripts for the force constants", "known_error": "In our test of r²SCAN near 300 K on 7 crystals with such strongly damped phonons, it was typically a factor of 1.4 from the measured value, and mostly too low."}, "notes": ["Te and S are ordered here on sites with like surroundings, over which a real sample may mix them at random. The conductivity is the ordered model's. Scattering by disorder is left out, so the disordered alloy's may be several times lower, above all where it mixes unlike masses.", "The conductivity is a mean over directions, for the perfect lattice as it is at 0 K, whether or not that survives to this temperature.", "The force constants were fitted to the forces in 100 randomly displaced supercells, with Born charges found by perturbation theory with r²SCAN.", "The strongest bonds set the cubic forces' share, which says little of a loosely held atom.", "The carriers' medians are weighted by the heat that each mode carries, and that of the free path needn't be the product of the other two. These medians follow whichever modes still carry the heat, so more scattering can raise them.", "Branches are counted from the lowest at each wavevector.", "The phonons' mesh has 567 wavevectors, and a listed mode's share of the heat is that of all its equivalent wavevectors together. The modes nearest Γ also stand for the longer waves that the mesh misses, so their shares, and those of the lowest frequencies, depend on the mesh. The four-phonon rates are sampled at random, so the lifetime and share of a mode that is scattered mostly that way can be far off.", "Tunnelling between branches is in the conductivity, and is left out of the shares of the heat and of the medians.", "An element's sites are numbered in the order in which the structure lists them.", "Wavevectors q are in the reciprocal axes of the conventional cell.", "The values leave out spin–orbit coupling.", "The remaining notes are on the crystal's structure and ground state.", "Without spin–orbit coupling, a narrow gap in r²SCAN+rVV10 of a compound of Sb, Te, Hg or Tl can be too wide as well as too narrow."], "caution": "Some of these results are doubtful; see the notes after them.", "structure": {"cell": {"a": 7.555, "b": 7.127, "c": 9.043, "beta": 107.29}, "sites": [["Ba", "2e", 0.1939, 0.25, 0.0459], ["Ba", "2e", 0.2152, 0.25, 0.5581], ["Sn", "2e", 0.7649, 0.25, 0.6876], ["Te", "2e", 0.5903, 0.25, 0.3791], ["Te", "2e", 0.6083, 0.25, 0.921], ["S", "4f", 0.0124, 0.0034, 0.2582]], "relaxed_in": "r²SCAN+rVV10", "starting_structure": "a guess, made by putting other elements into another crystal's structure, and relaxing or resizing it with learned potentials"}, "values": {"conductivity_W_per_m_K": 0.42, "conductivity_by_axis_W_per_m_K": {"a": 0.39, "b": 0.42, "c": 0.44}, "principal_conductivities_W_per_m_K": [0.39, 0.42, 0.45], "isotopically_pure_conductivity_W_per_m_K": 0.42, "conductivity_in_100_nm_grains_W_per_m_K": 0.38, "conductivity_by_axis_within_one_100_nm_grain_W_per_m_K": {"a": 0.34, "b": 0.39, "c": 0.4}, "frequency_below_which_heat_is_carried_in_100_nm_grains_cm-1": {"50%": 28, "90%": 105}, "percent_of_heat_by_the_lowest_three_branches_in_100_nm_grains": 66, "lattice_thermal_diffusivity_mm2_per_s": 0.34, "isochoric_heat_capacity_MJ_per_m3_K": 1.23, "heat_carriers": {"median_free_path_nm": 7.0, "median_speed_km_per_s": 1.6, "median_lifetime_ps": 3.9, "percent_of_heat_capacity_that_carries_half_the_heat": 0.78}, "frequency_below_which_heat_is_carried_cm-1": {"50%": 25, "90%": 94}, "percent_of_heat_by_frequency_cm-1": {"0 to 25": 50, "25 to 50": 28, "50 to 75": 8, "75 to 100": 6, "100 to 125": 1, "125 to 150": 0, "150 to 175": 1, "175 to 200": 1, "200 to 225": 1, "over 225": 4}, "percent_of_heat_by_branch": {"1": 30, "2": 21, "3": 20, "4": 3, "5": 1, "6": 1, "7 to 42": 24}, "modes_that_carry_the_most_heat": [{"branch": 3, "at": "q = (1/9, 0, 0)", "equivalent_wavevectors": 2, "frequency_cm-1": 15, "speed_km_per_s": 2.9, "lifetime_ps": 32, "percent_of_heat": 5.1}, {"branch": 1, "at": "q = (1/9, 0, −1/7)", "equivalent_wavevectors": 2, "frequency_cm-1": 10, "speed_km_per_s": 1.9, "lifetime_ps": 34, "percent_of_heat": 2.6}, {"branch": 3, "at": "q = (0, 0, 1/7)", "equivalent_wavevectors": 2, "frequency_cm-1": 19, "speed_km_per_s": 3.4, "lifetime_ps": 9.1, "percent_of_heat": 2.2}, {"branch": 2, "at": "q = (0, 0, 1/7)", "equivalent_wavevectors": 2, "frequency_cm-1": 10, "speed_km_per_s": 2.4, "lifetime_ps": 18, "percent_of_heat": 2.0}, {"branch": 2, "at": "q = (0, 1/9, 0)", "equivalent_wavevectors": 2, "frequency_cm-1": 10, "speed_km_per_s": 1.9, "lifetime_ps": 24, "percent_of_heat": 1.7}, {"branch": 3, "at": "q = (1/9, 1/9, 0)", "equivalent_wavevectors": 4, "frequency_cm-1": 21, "speed_km_per_s": 2.8, "lifetime_ps": 5.4, "percent_of_heat": 1.4}, {"branch": 1, "at": "q = (1/9, 0, 1/7)", "equivalent_wavevectors": 2, "frequency_cm-1": 11, "speed_km_per_s": 1.6, "lifetime_ps": 37, "percent_of_heat": 1.4}, {"branch": 3, "at": "q = (1/9, 0, −1/7)", "equivalent_wavevectors": 2, "frequency_cm-1": 21, "speed_km_per_s": 3.2, "lifetime_ps": 6.7, "percent_of_heat": 1.4}], "heat_capacity_weighted_anharmonic_linewidth_percent_of_frequency": 7.9, "that_linewidth_without_four_phonon_scattering_percent": 4.9, "cubic_forces_at_classical_thermal_displacements_percent_of_harmonic": 29, "four_phonon_percent_of_heat_carrying_phonons_scattering": 23, "tunnelling_percent_of_conductivity": 31}, "ground_state": {"method": "r²SCAN+rVV10", "program": "dft", "energy_above_hull_meV_per_atom": 0, "magnetic_order": "none"}, "notes_on_the_results": {"notes": ["The direction of the lowest principal value lies 6° from a.", "The conductivity would be 32% higher without four-phonon scattering, and unchanged in the relaxation-time approximation.", "Our own correction for the longest sound waves, which phono3py's mesh samples poorly, gives 10% of the conductivity.", "The grains' walls are taken to scatter every phonon. The conductivity in grains includes 0.13 W/(m K) of tunnelling, which was calculated again with the walls' scattering added to the modes' widths. The values by axis within one grain include tunnelling.", "Tunnelling isn't calculated again for the mean values without four-phonon scattering and with one isotope of each element, but is held at 0.13 W/(m K).", "By the fitted force constants, the lowest optical mode at Γ is 38 cm⁻¹, moving the atoms mostly along b, with 76% of its kinetic energy on Te (74% on Te1) and 19% on Ba (19% on Ba1); and the lowest mode of the waves that double the cell, at q = (1/2, 0, 1/2), is 22 cm⁻¹, with 41% of its kinetic energy on Te (22% on Te1 and 18% on Te2), 34% on Ba (20% on Ba1 and 13% on Ba2) and 19% on Sn. Under 40 cm⁻¹ the fit can be off by tens of cm⁻¹, and can hide a weak instability. A mode can be low because its atoms are heavy, so these shares needn't show which atom is held most loosely.", "At 600 K its phonons are strongly damped. Heat then also shifts their frequencies, which is left out, and can change the value by a third or more.", "A separate calculation of its harmonic spectrum, by frozen waves, found no imaginary mode at its own wavevectors."]}, "run_times": {"this_property": ["Drawing of randomly displaced supercells: 1 s on 4 vCPUs (AMD EPYC).", "r²SCAN+rVV10 single point, 104 runs: from 8 s (42 atoms, 4 k-points) to 31 s (70 atoms, 9 k-points) on 16 vCPUs, summing to 29 min.", "r²SCAN DFPT permittivity and Born charges with their ground state (14 atoms, 60 k-points, further k-points of its own for the field's response): 1.7 min on 16 vCPUs (AMD EPYC).", "phono3py and FourPhonon, phonon Boltzmann transport with three-phonon scattering and randomly sampled four-phonon processes, after a fit of force constants to given forces (14 atoms, 567 three-phonon q-points): 6.0 min on 16 vCPUs (AMD EPYC).", "Together these used 9.7 vCPU-hours."]}}